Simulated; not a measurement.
{"formula": "AlCrF6", "space_group": "R-3", "property": "infrared spectrum", "method": {"name": "r²SCAN+U (U = 1 eV on Cr), from the harmonic vibrations at Γ and the Born charges, with those charges from Berry phases, and with the electronic permittivity in HSE06", "program": "dft", "known_error": "In our tests of r²SCAN on 200 measured infrared and Raman lines of 41 crystals, half of the frequencies were within 1.6% and nine in ten within 7%, soft ones worst, but no intensity was compared with a measurement; none of those tests was on a magnet."}, "notes": ["In our tests HSE06's electronic permittivity was 5% below the measured one in MnO, and 7 to 25% below PBEsol+U's in four oxides.", "By symmetry, the optical modes are 3Ag + 3Eg, seen in Raman spectra alone; and 4Au + 4Eu, seen in infrared spectra alone.", "Only a few kinds of bond are examined in naming a mode's motion, so it may also stretch others.", "The lines are at their harmonic, transverse frequencies. Stability away from Γ wasn't calculated. Intensities are areas, averaged over directions and for a mole of the formula as it's written. A relative one has the largest as 100, and is null where symmetry forbids the line. Brackets give the direction of the field that is absorbed. Only the main shares of the kinetic energy are given.", "The remaining notes are on the crystal's structure and ground state.", "In our tests on five chlorides and bromides, the gap in r²SCAN with a U was up to 1.5 eV too narrow. We have tested no fluoride, whose gap may be several eV too narrow.", "r²SCAN+U can choose the wrong magnetic order, or give one to a crystal that really has none."], "caution": "The crystal's structure or ground state is in some doubt; see the notes after the results.", "values": {"infrared_active_lines": 8, "strongest_line_cm-1": 592, "its_intensity_km_per_mol": 1352, "total_intensity_km_per_mol": 3182, "highest_polar_longitudinal_frequency_cm-1": 767, "lines": [{"frequency_cm-1": 142, "symmetry": "Eg", "relative_intensity": null, "raman_active": true, "kinetic_energy": "F 100%"}, {"frequency_cm-1": 225, "symmetry": "Ag", "relative_intensity": null, "raman_active": true, "kinetic_energy": "F 100%"}, {"frequency_cm-1": 226, "symmetry": "Eu (⊥ c)", "relative_intensity": 1, "raman_active": false, "kinetic_energy": "F 97%"}, {"frequency_cm-1": 262, "symmetry": "Au (∥ c)", "relative_intensity": 1, "raman_active": false, "kinetic_energy": "F 87%"}, {"frequency_cm-1": 307, "symmetry": "Au (∥ c)", "relative_intensity": 20, "raman_active": false, "kinetic_energy": "F 69%, Cr 17%"}, {"frequency_cm-1": 316, "symmetry": "Eu (⊥ c)", "relative_intensity": 31, "raman_active": false, "kinetic_energy": "F 52%, Cr 32%, Al 16%"}, {"frequency_cm-1": 329, "symmetry": "Ag", "relative_intensity": null, "raman_active": true, "kinetic_energy": "F 100%"}, {"frequency_cm-1": 351, "symmetry": "Eg", "relative_intensity": null, "raman_active": true, "kinetic_energy": "F 100%"}, {"frequency_cm-1": 496, "symmetry": "Eu (⊥ c)", "relative_intensity": 20, "raman_active": false, "kinetic_energy": "Al 53%, Cr 31%, F 16%"}, {"frequency_cm-1": 502, "symmetry": "Au (∥ c)", "relative_intensity": 0, "raman_active": false, "kinetic_energy": "Al 51%, Cr 38%"}, {"frequency_cm-1": 507, "symmetry": "Eg", "relative_intensity": null, "raman_active": true, "kinetic_energy": "F 100%", "motion": "stretches Cr–F and Al–F"}, {"frequency_cm-1": 585, "symmetry": "Au (∥ c)", "relative_intensity": 61, "raman_active": false, "kinetic_energy": "F 73%, Al 21%", "motion": "stretches Al–F and Cr–F"}, {"frequency_cm-1": 592, "symmetry": "Eu (⊥ c)", "relative_intensity": 100, "raman_active": false, "kinetic_energy": "F 76%, Al 16%", "motion": "stretches Al–F and Cr–F"}, {"frequency_cm-1": 675, "symmetry": "Ag", "relative_intensity": null, "raman_active": true, "kinetic_energy": "F 100%", "motion": "stretches Cr–F and Al–F"}]}, "structure": {"cell": {"a": 4.907, "c": 12.886}, "sites": [["Al", "3a", 0, 0, 0], ["Cr", "3b", 0, 0, 0.5], ["F", "18f", 0.0106, 0.3953, 0.7475]], "relaxed_in": "r²SCAN+U (U = 1 eV on Cr)", "starting_structure": "a calculated one from the Alexandria database"}, "ground_state": {"method": "r²SCAN+U", "program": "dft", "energy_above_hull_meV_per_atom": 6, "magnetic_order": "ferromagnetic", "kind_of_order_is_decided_in_this_method": false}, "notes_on_the_results": {"notes": ["The Born charges, as means over directions and each element's atoms, are 3.32 for Al, 3.17 for Cr and −1.08 for F. A line's dipole needn't follow from the mean Born charges, since their principal values run from −1.92 to −0.63 for F.", "The remaining notes are on the crystal's structure and ground state.", "The magnetic order is undecided, since the lowest states are too close to rank with confidence.", "The gap depends on the order: in r²SCAN+U and on the same k-points, another state, with opposed spins and no net moment, has a gap that is 0.16 eV wider."]}, "run_times": {"this_property": ["r²SCAN+U finite-difference Γ-point phonons with their ground state (8 atoms, 100 k-points, spin-polarised): 28 s on 16 vCPUs (AMD EPYC).", "r²SCAN+U single point with Berry-phase polarisation, 9 runs (8 atoms, 5×5×5 k-mesh, spin-polarised): 4 to 14 s each on 4 vCPUs (AMD EPYC), summing to 99 s.", "HSE06 single point (8 atoms, 3×3×3 k-mesh, spin-polarised): 6 s on 16 vCPUs (AMD EPYC).", "HSE06 DFPT permittivity and Born charges with their ground state (8 atoms, 3×3×3 k-mesh, further k-points of its own for the field's response, spin-polarised): 25 s on 16 vCPUs (AMD EPYC).", "Together these used 22 vCPU-minutes."]}}